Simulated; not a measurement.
{"formula": "Ca2PaScBi4", "space_group": "P2/m", "property": "spin–orbit splittings at the band edges", "method": {"name": "r²SCAN with spin–orbit coupling", "program": "dft", "known_error": "In our tests on 11 semiconductors with no atom heavier than tellurium, r²SCAN's split-off energies were typically 5% under the measured ones (in Carrier and Wei, arXiv:cond-mat/0403409), while its gaps are usually too narrow, and its spin splittings have had only one test against measurement (Sakano et al., arXiv:1205.3005)."}, "notes": ["The bands, and so the gap, were made self-consistent with spin–orbit coupling, with no atom moved.", "The crystal has an inversion, which with time reversal keeps every level twofold, so no band's spins are split.", "The remaining notes are on the crystal's structure and ground state.", "Few compounds of Pa have been made, so a missing competing phase is likelier than usual.", "The ground state's two gaps alone don't show whether spin–orbit coupling has inverted the bands.", "Without spin–orbit coupling, the gap in r²SCAN+rVV10 of a compound of Pb, Bi or Po can be far wider than the real one, as it is in PbTe and Bi₂Te₃.", "With spin–orbit coupling a gap in r²SCAN+rVV10 is usually too narrow, unless the bands are inverted, so it needn't be nearer the real one than the gap without."], "caution": "Some of these results are doubtful; see the notes after them.", "values": {"r²SCAN_gap_without_the_coupling_eV": 0.42, "r²SCAN_gap_with_the_coupling_eV": 0.11, "valence_top_at": "Γ", "conduction_bottom_at": "Γ", "valence_spin_splitting_meV": 0, "valence_spin_splitting_coefficient_α_eV_Å": 0, "conduction_spin_splitting_meV": 0, "conduction_spin_splitting_coefficient_α_eV_Å": 0}, "structure": {"cell": {"a": 7.615, "b": 4.474, "c": 7.803, "beta": 109.24}, "sites": [["Ca", "1a", 0, 0, 0], ["Ca", "1e", 0.5, 0.5, 0], ["Pa", "1f", 0, 0.5, 0.5], ["Sc", "1g", 0.5, 0, 0.5], ["Bi", "2m", 0.2497, 0, 0.7342], ["Bi", "2n", 0.2602, 0.5, 0.2704]], "relaxed_in": "r²SCAN+rVV10", "starting_structure": "a calculated one from the Alexandria database"}, "ground_state": {"method": "r²SCAN+rVV10", "program": "dft", "energy_above_hull_meV_per_atom": 14, "magnetic_order": "none"}, "notes_on_the_results": {"notes": ["In so narrow a gap the coupling may have inverted the bands, which this calculation doesn't check.", "Without the coupling, the valence edge at Γ has three levels within 123 meV. With it, the second pair of levels there lies 176 meV lower than the first, and the third 785 meV lower. The closest fit to one threefold level has a split-off energy of 690 meV. That doesn't count as a value, since the coupling may have carried them past the other edge.", "Without the coupling, the conduction edge at Γ has three levels within 338 meV. With it, the second pair of levels there lies 286 meV higher than the first, and the third 756 meV higher. The closest fit to one threefold level has a split-off energy of 565 meV, with the reverse of the coupling's sign in p orbitals. That doesn't count as a value, since they may be unrelated f levels of Pa."]}, "run_times": {"this_property": ["r²SCAN single point, 2 runs (8 atoms): 12 s (36 k-points) and 31 s (144 k-points) on 4 vCPUs (Intel Xeon).", "r²SCAN single point with band energies (8 atoms, 96 k-points, bands at 162 k-points): 6 s on 16 vCPUs (AMD EPYC).", "r²SCAN single point with band energies (8 atoms, 96 k-points, bands at 5 k-points): 25 s on 4 vCPUs (Intel Xeon).", "r²SCAN+SOC single point with band energies (8 atoms, 54 k-points, with a search for the band edges over many further k-points): 17 s on 16 vCPUs (Intel Xeon).", "Together these used 11 vCPU-minutes."]}}